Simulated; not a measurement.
{"defect": "a vacancy of Ge", "passivant": "3 H", "place": "3.5 Å into the Si₀.₅Ge₀.₅ from interface 1, the (001) interface of Si₀.₅Ge₀.₅ under Si", "stack": "Si₀.₅Ge₀.₅ on Si(001)", "series": ["H at one Ge vacancy (at Ge99, a vacancy of Ge) in a stack of Si₀.₅Ge₀.₅ on Si(001), by the number of passivating atoms"], "model": "The clean cell has 240 atoms and is 12.2 × 12.2 Å in the plane. It repeats 17 Å of Si₀.₅Ge₀.₅ and 16 Å of Si, with no vacuum. The cell is a coherent (001) superlattice of 17 Å of Si₀.₅Ge₀.₅ and 16 Å of Si, with Si's r²SCAN lattice constant in the plane (a = 5.444 Å). The Si₀.₅Ge₀.₅ is compressed by 1.9%. The alloy is quasi-random, with nearly its mean composition in each plane, and its band edges are those of a small cell that was chosen to match larger random ones'. It was built from the ideal lattices, and r²SCAN relaxed its atoms and, with the alloy ordered, its period.", "method": "Plane-wave PAW DFT in our DFT code, with waves that fade out about a cutoff of 510 eV and end at 561, the one k-point (¼, ¼, ¼) and 0.01 eV of Gaussian smearing. The meta-GGA r²SCAN and the screened hybrid HSE06 each relaxed all the atoms, at a fixed lattice. The learned potential PET-MAD, which knows no charge, relaxed 66 starts of the bare defect and 56 with the passivant, and proposed their forms. Rough neutral single points, and then the relaxed states' orbitals, suggested which charges could be stable with the Fermi level between about -0.2 and 1.1 eV on HSE06's scale below. No charge past ±4 was tried, nor past ±2 in a cell that differs from the clean one only by an O atom or an added H. r²SCAN relaxed the likeliest forms, and any that were built by rule, with the charge +2, +1, 0, −1, −2, −3 or −4 when bare and +1, 0 or −1 with the passivant. In each charge that the bare defect or the passivated one held, it also relaxed any new form among the lowest two that another learned potential found from those forms and 32 or more distortions. For the bare and the passivated defect that search had two rounds, whose starts and forms are counted together, repeats included. The second had more and other distortions, and handed up to twice as many forms to r²SCAN. HSE06 relaxed the lowest of them, and further starts. Each charge's lowest state was then solved again with a free spin and a search for lower electronic states. A charge counts only if it stays at the defect, and its periodic images are removed by this study's own solution of Komsa and Pasquarello's model for layered dielectrics. The single points are only of the charges that HSE06 holds. So small a cell can't show a shallow level. A layer's band edges are calculated apart, in the same functional on a k-mesh, and lined up by the potential at its inner atoms. They are the bulk material's, and lack a thin layer's confinement, though a monolayer's are those of the lone sheet. A crystal's have r²SCAN's shift from spin–orbit coupling, which nothing else has, and a glass's lie in the tails of its bands. No energy has vibrations or temperature.", "known_errors": "Against 10 measured activation energies of H₂'s reaction with dangling bonds and of the H's loss, with zero-point terms, HSE06 was 0.35 eV off on average (16% of their size). That missed our marks, but beat predicting no change between like cases. The others' mean misses were: HISS 0.36 eV (17%), r²SCAN 0.39 eV (18%). At the Si and Ge of a channel, its barriers counted from H₂ in the gas were on average 0.33 eV too low (21%), and its energies to free an H atom 0.48 eV too high (18%). Some of the measured barriers count from H₂ dissolved in the oxide, which could move that first error by 0.1 eV (6%) either way. Those are all in Si, SiGe, SiC or SiO₂, and no other material's, passivant's or step's energy was checked. r²SCAN's anharmonic X–H stretches were on average 2.6% from 12 measured ones, some of them on free surfaces. That failed our check, as it did no better between like cases than predicting no change. Against 10 measured levels of dangling bonds at Si and SiC under SiO₂, HSE06 was 0.58 eV off on average (28% of the gap). That failed our check, as it did no better between like cases than predicting no change. On Si its +1/0 levels were on average 0.31 eV too low (28%), and its 0/−1 levels 0.13 eV too high (12%). On SiC those of a C adatom over a second-layer C, which may not be the measured centre, were 2.01 eV too high (62%). Against 46 measured levels of main-group defects in bulk crystals, placed in the middle of such stacks' channels, HSE06 gave a value for 43, and was 0.13 eV off on average (7% of the gap). That missed our marks, but beat predicting no change between like cases. Against 24 measured levels of transition metals placed likewise, HSE06 was 0.18 eV off on average (13% of the gap). That passed our check. Against 7 measured valence offsets of heterojunctions, HSE06 was 0.12 eV off on average (23% of their size). That missed our marks, but beat predicting no change between like cases. HSE06's isotropic hyperfine couplings were a median of 22% from 9 measured ones. That missed our marks, but beat predicting no change between like cases. This stack's HSE06 barrier for holes from Si₀.₅Ge₀.₅ into Si, as a mean over its interfaces, is 0.15 eV (42%) over one laboratory's measurement. A 4×4 k-mesh moved r²SCAN's formation energies of seven defects by up to 0.03 eV (about 1%) in a stack on Si that is 12 Å wide, and a Si vacancy's by 0.18 eV (about 5%) in one of 11 Å. The search for forms had one round unless the method says two, and it can miss a lower one, above all in a glass. After one round, a harder search put some charge over 0.1 eV lower in r²SCAN in 18 of 70 random defects, by 0.55 eV on average (19% of those formation energies) and up to 1.3. After two, a third round did so in 8 of 50 others, by 0.47 eV on average (23% of those formation energies) and up to 1.0. A state with fewer than two unpaired electrons had our DFT code's light search for lower electronic states, and its standard one lowered none of 180 such states. In 139 defects, VASP's r²SCAN levels on the same structures differed by 0.02 eV on average (0.8% of the first layer's HSE06 gap). In 73 cases drawn at random, a wider search from another seed found a passivated form over 0.1 eV lower in r²SCAN for 21, by up to 3.44 eV (74% of its binding energy). In 69 cases, VASP's r²SCAN binding energy on the same structures differed by 0.03 eV on average (0.5%).", "notes": ["The lone interstitial: In HSE06's charge +1 it brings the new bonds Si54–H241 and Ge64–H241. In HSE06's charge −1 it brings the new bond Si55–H241.", "In HSE06 the conduction band of Si reaches into the gap of Si₀.₅Ge₀.₅, to 0.61 eV, so a level or a Fermi level over that lies in that band.", "Bare: In r²SCAN charge 0 lies 0.13 eV lower, by its relaxation alone, once the defect has moved to a site nearby, which isn't counted here.", "With the passivant: At a level outside the gap of Si₀.₅Ge₀.₅, one of the two charges would in time give its carrier to those bands. It stays at the defect here, since this thin cell's gap is wider or its own atoms hold it."], "conventions": "Edges, levels and orbitals count from each functional's own valence edge of Si₀.₅Ge₀.₅, where that layer comes nearest to the bare defect, though a lone interstitial inside that layer counts from the edge at its own place. A built-in field makes that edge vary with depth, which moves any energy that changes the charge. A binding energy is what it takes to remove the passivant, and a reaction energy is negative where passivation gives energy off. An energy at an edge or at mid-gap has the Fermi level there in Si₀.₅Ge₀.₅, and each defect in its lowest held charge. Atoms keep their numbers in the clean stack, added ones follow those, and z runs across the layers. Each near atom is at its periodic image nearest the defect, so a bond may cross the cell's edge. An IAO charge is an atom's charge in our DFT code's intrinsic atomic orbitals.", "band_edges_eV": {"HSE06": {"Si₀.₅Ge₀.₅": {"valence": 0.0, "conduction": 0.73}, "Si": {"valence": -0.51, "conduction": 0.61}}, "HISS": {"Si₀.₅Ge₀.₅": {"valence": 0.0, "conduction": 0.98}, "Si": {"valence": -0.55, "conduction": 0.86}}, "TASK": {"Si₀.₅Ge₀.₅": {"valence": 0.0, "conduction": 0.72}, "Si": {"valence": -0.49, "conduction": 0.51}}, "r²SCAN": {"Si₀.₅Ge₀.₅": {"valence": 0.0, "conduction": 0.42}, "Si": {"valence": -0.48, "conduction": 0.28}}, "G₀W₀ from HSE06, in the bulk crystal, on HSE06's scale, with no like correction to the defect's levels": {"known_error": "G₀W₀'s edges aren't shown to be better than the hybrids'. It has no vertex terms or vibrations, its gap of Si is 1.41 eV, or 26% over the 1.12 measured at room temperature, and a start from r²SCAN made seven crystals' gaps 6 to 15% narrower.", "Si₀.₅Ge₀.₅": {"valence": -0.55, "conduction": 0.42}, "Si": {"valence": -1.06, "conduction": 0.34}}}, "binding_energy_eV": {"against 3 free H atoms": {"with both in charge 0": {"HSE06": 8.21, "HISS": 8.9, "r²SCAN": 8.35}, "with both in charge −1": {"HSE06": 8.22, "HISS": 8.83, "r²SCAN": 8.34}, "at the valence edge": {"HSE06": 8.21, "HISS": 8.9, "r²SCAN": 8.35}, "at mid-gap": {"HSE06": 8.22, "HISS": 8.89, "r²SCAN": 8.33}, "at the conduction edge": {"HSE06": 7.9, "HISS": 8.52, "r²SCAN": 8.12}}, "against 3 separate atoms of interstitial H, as found at one place 8.1 Å into the Si₀.₅Ge₀.₅": {"at the valence edge, where HSE06 gives that the charge +1": {"HSE06": 5.41, "r²SCAN": 5.86}, "at mid-gap, where HSE06 gives that the charge −1": {"HSE06": 5.85, "r²SCAN": 5.56}, "at the conduction edge, where HSE06 gives that the charge −1": {"HSE06": 4.43, "r²SCAN": 4.72}}}, "reaction_energy_at_mid-gap_eV": {"exchanging atoms with H₂ molecules": {"HSE06": -1.42, "HISS": -2.1, "r²SCAN": -1.33}}, "effect on the gap of Si₀.₅Ge₀.₅": {"bare, it has a deep level in the gap; with the passivant, it has a deep level in the gap": ["HSE06", "HISS", "TASK", "r²SCAN"]}, "lowest_held_charges_as_the_Fermi_level_rises_through_that_gap": {"bare": {"HSE06": ["0", "−1", "−2"], "HISS": ["0", "−1", "−2"], "TASK": ["0", "−1", "−2"], "r²SCAN": ["0", "−1", "−2"]}, "passivated": {"HSE06": ["0", "−1"], "HISS": ["0", "−1"], "TASK": ["0", "−1"], "r²SCAN": ["0", "−1"]}}, "charge_transition_levels_eV": {"bare": {"0/−1": {"HSE06": 0.31, "HISS": 0.48, "TASK": 0.18, "r²SCAN": 0.1}, "−1/−2": {"HSE06": 0.42, "HISS": 0.67, "TASK": 0.22, "r²SCAN": 0.2}}, "passivated": {"+1/0": {"HSE06": -0.16, "HISS": -0.08, "TASK": -0.33, "r²SCAN": -0.31}, "0/−1": {"HSE06": 0.31, "HISS": 0.55, "TASK": 0.26, "r²SCAN": 0.11}}}, "agreement_of_the_functionals": {"spread_of_the_binding_energy_at_mid-gap": "0.67 eV, or 8% of HSE06's binding energy", "all_give_the_reaction_with_the_elements_one_sign": true}, "bare_at_mid-gap_in_HSE06": [{"charge": "−1", "net_spin_moment_mu_B": 1, "atoms": [{"atom": "Si109", "bonds_angstrom": {"Ge111": 2.417, "Ge120": 2.417, "Si92": 2.524}, "bond_angles_degrees": [97.7, 98.6, 100.8], "iao_charge": 0.07, "iao_charge_in_the_clean_stack": 0.07}, {"atom": "Si104", "bonds_angstrom": {"Si114": 2.371, "Ge119": 2.415, "Si94": 2.498}, "bond_angles_degrees": [97.3, 99.9, 104.7], "iao_charge": 0.04, "iao_charge_in_the_clean_stack": 0.04}, {"atom": "Ge84", "bonds_angstrom": {"Si80": 2.409, "Ge74": 2.459, "Ge95": 2.534}, "bond_angles_degrees": [97.8, 100.1, 101.6], "iao_charge": -0.14, "iao_charge_in_the_clean_stack": -0.02}, {"atom": "Ge89", "bonds_angstrom": {"Si71": 2.406, "Si91": 2.463, "Ge79": 2.463}, "bond_angles_degrees": [99.9, 101.7, 101.9], "iao_charge": -0.17, "iao_charge_in_the_clean_stack": -0.04}], "distances_across_the_defect_angstrom": {"Si109–Si104": 2.77, "Ge84–Ge89": 3.11, "Si109–Ge84": 3.33, "Si109–Ge89": 3.34, "Si104–Ge84": 3.4, "Si104–Ge89": 3.49}, "largest_move_of_a_host_atom_angstrom": {"within 5 Å": 0.6, "beyond": 0.19}, "hirshfeld_spins": {"Ge89": 0.18, "Ge84": 0.17, "Ge95": 0.08, "Si91": 0.07}, "hyperfine_couplings_MHz": [{"atom": "Ge84", "isotope": "Ge-73", "isotropic": -197.7, "principal_values": [-212.1, -191.7, -189.2]}, {"atom": "Ge89", "isotope": "Ge-73", "isotropic": -173.0, "principal_values": [-188.6, -166.1, -164.3]}, {"atom": "Si91", "isotope": "Si-29", "isotropic": -66.3, "principal_values": [-83.8, -58.4, -56.6]}, {"atom": "Ge95", "isotope": "Ge-73", "isotropic": -41.8, "principal_values": [-49.7, -38.3, -37.4]}], "localised_orbitals": [{"eV": 0.17, "spin": "up", "filling": 1.0, "share_on_the_near_atoms": 0.57, "largest_shares": {"Ge84": 0.14, "Ge89": 0.14, "Ge95": 0.07, "Si91": 0.06}}, {"eV": 0.73, "spin": "down", "filling": 0.0, "share_on_the_near_atoms": 0.6, "largest_shares": {"Ge84": 0.14, "Ge89": 0.14, "Ge95": 0.07, "Si91": 0.06}}, {"eV": 0.9, "spin": "up", "filling": 0.0, "share_on_the_near_atoms": 0.44, "largest_shares": {"Si109": 0.12, "Si104": 0.11, "Si92": 0.05, "Si94": 0.04}}, {"eV": 0.91, "spin": "down", "filling": 0.0, "share_on_the_near_atoms": 0.45, "largest_shares": {"Si109": 0.12, "Si104": 0.11, "Si92": 0.05, "Si94": 0.04}}], "included_correction_for_periodic_images_eV": 0.03}], "passivated_in_HSE06": [{"charge": "+1", "net_spin_moment_mu_B": 0, "atoms": [{"atom": "H241", "bonds_angstrom": {"Si109": 1.476}, "iao_charge": -0.1}, {"atom": "H242", "bonds_angstrom": {"Si104": 1.479}, "iao_charge": -0.1}, {"atom": "H243", "bonds_angstrom": {"Ge89": 1.55}, "iao_charge": -0.07}, {"atom": "Si109", "bonds_angstrom": {"H241": 1.476, "Si92": 2.332, "Ge120": 2.365, "Ge111": 2.378}, "bond_angles_degrees": [105.4, 106.1, 106.9, 109.8, 112.6, 115.7], "iao_charge": 0.14, "iao_charge_in_the_clean_stack": 0.07}, {"atom": "Si104", "bonds_angstrom": {"H242": 1.479, "Si94": 2.329, "Si114": 2.33, "Ge119": 2.385}, "bond_angles_degrees": [104.9, 105.4, 109.3, 110.2, 110.2, 116.5], "iao_charge": 0.12, "iao_charge_in_the_clean_stack": 0.04}, {"atom": "Ge84", "bonds_angstrom": {"Si80": 2.352, "Ge74": 2.401, "Ge95": 2.426}, "bond_angles_degrees": [114.8, 115.2, 117.2], "iao_charge": 0.17, "iao_charge_in_the_clean_stack": -0.02}, {"atom": "Ge89", "bonds_angstrom": {"H243": 1.55, "Si71": 2.365, "Si91": 2.402, "Ge79": 2.405}, "bond_angles_degrees": [102.8, 103.5, 108.7, 111.5, 113.0, 117.2], "iao_charge": 0.03, "iao_charge_in_the_clean_stack": -0.04}], "distances_across_the_defect_angstrom": {"Ge84–Ge89": 4.05, "Si109–Ge89": 4.14, "Si109–Si104": 4.14, "Si104–Ge89": 4.19, "Si109–Ge84": 4.21, "Si104–Ge84": 4.24}, "new_bonds_angstrom": {"Ge89–H243": 1.55, "Si104–H242": 1.48, "Si109–H241": 1.48}, "largest_move_of_a_host_atom_angstrom": {"within 5 Å": 0.25, "beyond": 0.07}, "localised_orbitals": [{"eV": 0.1, "spin": "both", "filling": 0.0, "share_on_the_near_atoms": 0.61, "largest_shares": {"Ge84": 0.33}}], "included_correction_for_periodic_images_eV": 0.05}, {"charge": "0", "net_spin_moment_mu_B": 1, "atoms": [{"atom": "H241", "bonds_angstrom": {"Si109": 1.473}, "iao_charge": -0.09}, {"atom": "H242", "bonds_angstrom": {"Si104": 1.477}, "iao_charge": -0.09}, {"atom": "H243", "bonds_angstrom": {"Ge89": 1.545}, "iao_charge": -0.06}, {"atom": "Si109", "bonds_angstrom": {"H241": 1.473, "Si92": 2.334, "Ge120": 2.367, "Ge111": 2.372}, "bond_angles_degrees": [105.5, 106.6, 107.5, 108.5, 113.1, 115.2], "iao_charge": 0.14, "iao_charge_in_the_clean_stack": 0.07}, {"atom": "Si104", "bonds_angstrom": {"H242": 1.477, "Si94": 2.331, "Si114": 2.331, "Ge119": 2.381}, "bond_angles_degrees": [105.3, 105.4, 109.0, 110.0, 110.9, 115.8], "iao_charge": 0.12, "iao_charge_in_the_clean_stack": 0.04}, {"atom": "Ge84", "bonds_angstrom": {"Si80": 2.372, "Ge74": 2.422, "Ge95": 2.441}, "bond_angles_degrees": [108.3, 108.5, 110.9], "iao_charge": -0.04, "iao_charge_in_the_clean_stack": -0.02}, {"atom": "Ge89", "bonds_angstrom": {"H243": 1.545, "Si71": 2.368, "Si91": 2.39, "Ge79": 2.408}, "bond_angles_degrees": [102.7, 103.5, 109.5, 112.1, 112.3, 116.3], "iao_charge": 0.02, "iao_charge_in_the_clean_stack": -0.04}], "distances_across_the_defect_angstrom": {"Ge84–Ge89": 3.85, "Si109–Ge84": 3.98, "Si104–Ge84": 4.01, "Si109–Ge89": 4.13, "Si109–Si104": 4.14, "Si104–Ge89": 4.19}, "new_bonds_angstrom": {"Ge89–H243": 1.54, "Si104–H242": 1.48, "Si109–H241": 1.47}, "largest_move_of_a_host_atom_angstrom": {"within 5 Å": 0.14, "beyond": 0.05}, "hirshfeld_spins": {"Ge84": 0.43}, "hyperfine_couplings_MHz": [{"atom": "Ge84", "isotope": "Ge-73", "isotropic": -152.0, "principal_values": [-199.3, -128.6, -128.1]}, {"atom": "Si88", "isotope": "Si-29", "isotropic": -33.3, "principal_values": [-44.2, -28.4, -27.4]}, {"atom": "H243", "isotope": "H-1", "isotropic": -12.3, "principal_values": [-19.9, -19.6, 2.8]}, {"atom": "Ge89", "isotope": "Ge-73", "isotropic": -15.0, "principal_values": [-19.7, -12.8, -12.6]}], "localised_orbitals": [{"eV": -0.31, "spin": "up", "filling": 1.0, "share_on_the_near_atoms": 0.44, "largest_shares": {"Ge84": 0.17, "Ge95": 0.04, "Si67": 0.03, "Si80": 0.03}}, {"eV": 0.64, "spin": "down", "filling": 0.0, "share_on_the_near_atoms": 0.63, "largest_shares": {"Ge84": 0.28, "Si80": 0.06, "H243": 0.05, "Ge95": 0.05}}], "included_correction_for_periodic_images_eV": 0.0}, {"charge": "−1", "net_spin_moment_mu_B": 0, "atoms": [{"atom": "H241", "bonds_angstrom": {"Si109": 1.47}, "iao_charge": -0.07}, {"atom": "H242", "bonds_angstrom": {"Si104": 1.473}, "iao_charge": -0.07}, {"atom": "H243", "bonds_angstrom": {"Ge89": 1.542}, "iao_charge": -0.04}, {"atom": "Si109", "bonds_angstrom": {"H241": 1.47, "Si92": 2.337, "Ge111": 2.364, "Ge120": 2.371}, "bond_angles_degrees": [106.1, 106.2, 107.4, 108.4, 113.9, 114.3], "iao_charge": 0.15, "iao_charge_in_the_clean_stack": 0.07}, {"atom": "Si104", "bonds_angstrom": {"H242": 1.473, "Si114": 2.334, "Si94": 2.334, "Ge119": 2.375}, "bond_angles_degrees": [105.8, 105.9, 106.9, 111.0, 112.1, 114.6], "iao_charge": 0.12, "iao_charge_in_the_clean_stack": 0.04}, {"atom": "Ge84", "bonds_angstrom": {"Si80": 2.401, "Ge74": 2.454, "Ge95": 2.465}, "bond_angles_degrees": [98.6, 99.7, 102.2], "iao_charge": -0.23, "iao_charge_in_the_clean_stack": -0.02}, {"atom": "Ge89", "bonds_angstrom": {"H243": 1.542, "Si71": 2.371, "Si91": 2.373, "Ge79": 2.412}, "bond_angles_degrees": [102.1, 103.0, 110.7, 110.9, 113.5, 115.9], "iao_charge": 0.0, "iao_charge_in_the_clean_stack": -0.04}], "distances_across_the_defect_angstrom": {"Ge84–Ge89": 3.67, "Si109–Ge84": 3.75, "Si104–Ge84": 3.78, "Si109–Ge89": 4.12, "Si109–Si104": 4.13, "Si104–Ge89": 4.19}, "new_bonds_angstrom": {"Ge89–H243": 1.54, "Si104–H242": 1.47, "Si109–H241": 1.47}, "largest_move_of_a_host_atom_angstrom": {"within 5 Å": 0.36, "beyond": 0.04}, "localised_orbitals": [{"eV": 0.07, "spin": "both", "filling": 1.0, "share_on_the_near_atoms": 0.58, "largest_shares": {"Ge84": 0.22, "Ge95": 0.06, "Si80": 0.05, "H243": 0.05}}], "included_correction_for_periodic_images_eV": 0.01, "near_atoms_angstrom": {"H241": [0.77, 0.33, 0.57], "H242": [-0.85, -0.13, 0.56], "H243": [0.19, -0.5, -0.95], "Ge84": [-0.51, 1.64, -1.31], "Si109": [1.93, 0.73, 1.37], "Si104": [-2.0, -0.54, 1.39], "Ge89": [0.64, -1.83, -1.59], "Si91": [1.16, -3.58, -0.07], "Ge119": [-1.28, -2.37, 2.72], "Ge111": [2.43, -1.11, 2.77], "Si94": [-3.69, -1.14, -0.1], "Si92": [3.65, 1.29, -0.11], "Ge95": [-1.27, 3.7, -0.18], "Ge120": [1.2, 2.53, 2.74], "Si114": [-2.5, 1.32, 2.73], "Si80": [1.13, 2.48, -2.85], "Ge74": [-2.37, 1.34, -2.89], "Ge79": [-1.26, -2.41, -2.96], "Si71": [2.48, -1.17, -2.94], "Si90": [2.98, 3.06, -1.52], "Si107": [-3.05, 3.11, 1.31], "Ge69": [1.81, 0.69, -4.29], "Ge64": [-1.87, -0.53, -4.37]}}], "hydrogen's_vibrations_in_r²SCAN": {"charge": "−1", "stretches_with_only_that_bond's_atoms_moving_per_cm": [{"bond": "Si104–H242", "length_angstrom": 1.471, "with_H": {"harmonic": 2272, "anharmonic_fundamental": 2192}, "with_D": {"harmonic": 1635, "anharmonic_fundamental": 1593}}, {"bond": "Ge89–H243", "length_angstrom": 1.551, "with_H": {"harmonic": 1834, "anharmonic_fundamental": 1655}, "with_D": {"harmonic": 1306, "anharmonic_fundamental": 1218}}], "harmonic_modes_of_its_H_with_all_other_atoms_held_per_cm": [418, 475, 512, 553, 644, 657, 1835, 2234, 2262], "their_zero_point_energy_eV": {"H": 0.594, "D": 0.421}}, "higher_forms_with_the_passivant": {"charge +1": {"r²SCAN": [{"eV_higher": 0.4, "net_spin_moment_mu_B": 0, "new_bonds_angstrom": {"Ge84–H241": 1.52, "Ge89–H243": 1.53, "Si104–H242": 1.49}}, {"eV_higher": 0.43, "net_spin_moment_mu_B": 0, "new_bonds_angstrom": {"Ge84–H242": 1.53, "Ge89–H243": 1.52, "Si109–H241": 1.49}}, {"eV_higher": 1.06, "net_spin_moment_mu_B": 0, "new_bonds_angstrom": {"Ge79–H243": 1.65, "Ge89–H243": 1.74, "Si104–H242": 1.47, "Si109–H241": 1.48}, "broken_bonds_angstrom": {"Ge79–Ge89": 2.89}}]}, "charge 0": {"r²SCAN": [{"eV_higher": 0.34, "net_spin_moment_mu_B": 1, "new_bonds_angstrom": {"Ge84–H242": 1.52, "Ge89–H243": 1.52, "Si104–H241": 1.48}}, {"eV_higher": 1.17, "net_spin_moment_mu_B": 1, "new_bonds_angstrom": {"Ge79–H243": 1.71, "Ge89–H243": 1.74, "Si104–H242": 1.48, "Si109–H241": 1.48}}]}, "charge −1": {"r²SCAN": [{"eV_higher": 1.36, "net_spin_moment_mu_B": 0, "new_bonds_angstrom": {"Ge79–H243": 1.66, "Ge89–H243": 1.67, "Si104–H242": 1.48, "Si109–H241": 1.48}, "broken_bonds_angstrom": {"Ge79–Ge89": 3.18}}]}}, "binding_energy_in_a_second_code_eV": {"about": "r²SCAN single points on the same structures, against 3 free H atoms, with both cells in charge 0 and no correction for their images.", "VASP 6.6.1": 8.37, "our DFT code": 8.35}, "run_times": ["r²SCAN relaxation in our DFT code, 55 runs (239 to 241 atoms): 43 to 1,467 s each on 16 vCPUs (AMD EPYC, AMD EPYC 9755, Intel Xeon).", "search of the defect's forms with the learned potential PET-MAD, 6 runs (239 to 242 atoms): 161 to 585 s each on 16 vCPUs (AMD EPYC, Intel Xeon).", "r²SCAN single point with a search for lower states in our DFT code, 7 runs (239 to 241 atoms): 144 to 681 s each on 16 vCPUs (AMD EPYC, Intel Xeon).", "r²SCAN rough single points on the proposed forms in our DFT code, 11 runs (239 to 242 atoms): 74 to 213 s each on 16 vCPUs (AMD EPYC, AMD EPYC 9755, AMD EPYC 9R45, Intel Xeon, Intel Xeon 6975P-C).", "relaxations with a learned potential, and not DFT, 18 runs (239 to 242 atoms): 2 to 12 s each on one shared H100.", "r²SCAN relaxation in our DFT code, 29 runs (239 to 242 atoms): 11 to 24 s each on one H100.", "HSE06 relaxation in our DFT code, 6 runs (240 to 241 atoms): 14 to 27 s each on one H200.", "HSE06 single point with a search for lower states in our DFT code, 4 runs (240 to 241 atoms): 37 to 50 s each on one H200.", "HSE06 relaxation in our DFT code, 3 runs (239 atoms): 152 to 1,072 s each on 32 vCPUs (AMD EPYC, Intel Xeon).", "HSE06 relaxation in our DFT code, 5 runs (239 to 242 atoms): 20 to 57 s each on one H100.", "HSE06 single point with a search for lower states in our DFT code, 6 runs (239 to 242 atoms): 41 to 53 s each on one H100.", "HISS single point with a search for lower states in our DFT code, 7 runs (239 to 242 atoms): 55 to 81 s each on one H100.", "TASK single point with a search for lower states in our DFT code, 6 runs (239 to 242 atoms): 13 to 19 s each on one H100.", "TASK single point with a search for lower states in our DFT code (240 atoms): 131 s on 16 vCPUs (AMD EPYC).", "r²SCAN single point with a search for lower states in our DFT code, 3 runs (242 atoms): 14 to 17 s each on one H100.", "r²SCAN displacements of hydrogen in our DFT code (242 atoms): 2,039 s on 16 vCPUs (Intel Xeon 6975P-C)."]}